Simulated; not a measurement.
{"property": "binding of a point defect to a dislocation", "host": "GaSb", "host_structure": "zinc-blende", "dislocation": "30° Shockley partial", "burgers_vector": "1/6⟨112⟩, 2.50 Å long", "line": "⟨110⟩", "glide_plane": "{111}", "core": "Ga core", "form": "glide set, with its core atoms paired along the line", "defect": "Ti in place of Ga", "series": ["Substitutes for Ga, and its vacancy, at the 30° Shockley partial (Ga core) in GaSb, by defect", "Ti in place of Ga at the dislocations of GaSb, by dislocation"], "definition": "The defect's energy in the perfect crystal less that at its best place found at the core, each over the same cell without it, so that a positive value means attraction. The defect is defined by the atoms added and removed, and may take any shape. The main value has the Fermi level at the middle of each method's own gap, and on each side the charge that HSE06 makes stable there, among those found. The cores' own bands keep their filling.", "cell": "A periodic cell of 576 atoms, 17.3 Å long along the line, has two straight dislocations of opposite sign, joined by a ribbon of intrinsic stacking fault. Each lies 21 Å from the nearest other, and the cell was strained to cancel its mean stress, except along the line. The two cores are chemically unlike, and can carry opposite charges, which shifts each one's electrostatic potential. One dislocation takes the defect.", "method": "Plane-wave PAW DFT in our DFT code, at 0 K, with no vibrations or spin–orbit coupling. Every run has a cutoff of 330 eV (the middle of its fade, and below the program's default for many elements), with our DFT code's larger frozen core for Sb, and Gaussian smearing of 0.01 eV. r²SCAN relaxed the structures, at its own lattice. The values in HSE06 and a dielectric-dependent r²SCAN hybrid (6.4% exact exchange, which is 1/ε∞ in r²SCAN) are single points on those. Each supercell's energy follows our DFT code's search for lower electronic states, magnetic ones included. The exceptions are these runs, which lacked the memory for it, and began from r²SCAN's moments, or had no spin where it had none: HSE06 in the perfect crystal, at the charge +1 and 0. Of those, each open shell was also run with its total moment 2 μB higher, and where possible lower, and takes the lowest energy. The reference is a perfect supercell of 576 atoms with the same length along the line. Forces are under 0.02 eV/Å, at the k-point (¼, ¼, ¼). Charged cells have Kumagai and Oba's correction, with r²SCAN's static permittivity (a mean of 16.8), and the two cells are aligned by the potential at the atoms farthest from the cores. A charge counts only where our own test finds its carriers bound to the defect, and not spread through the cell or along a core. A carrier that only a hybrid's own relaxation would trap is missed.", "search": "At the core the learned potential PET-MAD made 62 relaxations, from unlike sites and from random leaps. At each charge of the main search another learned potential relaxed 42 starts. DFT relaxed 13 structures: the lowest of those and some sites picked for their strain or bonding, and at other charges its own lowest and some with a bond opened. The perfect crystal was searched likewise, with 6 in DFT.", "known_errors": "This kind of calculation missed its small check against measurements. In Si, r²SCAN binds neutral O 44% and neutral B 90% more strongly than measured, and neutral Au 53% more weakly, though measurements average over sites. A weaker check of sites, mostly against images of nitride alloys, passed with 9 of 10: in eight cases in GaN, AlN and diamond (four from one experiment) r²SCAN puts the solute on the observed side of the core, as its size alone would, and in GaN it picks the dislocation that gathers more Al, but not the one that gathers more Mg. Binding energies in other hosts, and the charge levels, are unchecked. In 15 repeats, a cell with 1.8 times the atoms changed r²SCAN's binding by 0.025 eV (3%) on average, and by up to 0.08 eV (20%) for a charged dopant in GaAs. In 5, a longer line changed it by 0.016 eV (1%) on average. In 29 random cases, two searches from different seeds, one twice as wide and neither with exchanges of atoms, gave main values within 0.05 eV in 25. For a vacancy and an interstitial in SiC they differed by 0.6 and 0.7 eV (19 and 66%). In 6 cases the energy at some charge differed by over 0.1 eV, so the other charges and the levels are less sure. On 67 bindings in 14 semiconductors, r²SCAN in VASP differed by 0.024 eV (2%) on average, and at most by 0.18 eV (43%), for Cu in InP. That leaves out five in which VASP ended in another spin state, and those in which it gave no value. In 58 tests of r²SCAN, PBEsol and RPBE on small cells, these settings gave forces within 0.5% of those at 600 eV with the default cores.", "doubts": ["Some of these results are doubtful; see the notes after them."], "charge": {"at_the_core": 0, "in_the_perfect_crystal": 0}, "binding_energy_eV": {"r²SCAN": 0.4, "HSE06": 0.41, "dielectric-dependent r²SCAN hybrid": 0.41}, "agreement": "All find attraction. They span 0.01 eV, or 2% of their mean size.", "by_charge": {"+1": {"r²SCAN at the core": "4 Sb at 2.68–2.71 Å, 0.0 μB, but not stable while the clean core is neutral, so the core itself may hold these carriers", "r²SCAN in the perfect crystal": "4 Sb at 2.69 Å, 0.0 μB"}, "0": {"r²SCAN at the core": "4 Sb at 2.73–2.78 Å, 1.0 μB", "r²SCAN in the perfect crystal": "4 Sb at 2.72 Å, 1.0 μB", "binding_eV": {"r²SCAN": 0.4, "HSE06": 0.41}}, "−1": {"r²SCAN at the core": "4 Sb at 2.75–2.79 Å, 2.0 μB, and metastable, as freeing carriers to a band gains 0.12 eV", "r²SCAN in the perfect crystal": "4 Sb at 2.73 Å, 2.0 μB"}}, "charge_levels": {"about": "Transitions between the charges that count, in eV above the perfect crystal's valence edge, so with no shallow, hydrogen-like ones. HSE06 has only the charges that r²SCAN makes stable, or nearly so, in or near its gap, at the core or in the crystal. The core's are given only within the window in which the clean core stays neutral, as judged by the clean array's bands and by opening a bond to trap two carriers.", "r²SCAN": {"crystal's_gap": 0.42, "in_the_perfect_crystal": {"0/−1": 0.39}, "window": [0.09, 0.36], "at_the_core": "none found", "binding_eV_with_the_Fermi_level_at_the_window's_ends": [0.4, 0.4]}, "HSE06": {"crystal's_gap": 0.78, "in_the_perfect_crystal": {"0/−1": 0.5}, "window": [0.1, 0.69], "at_the_core": {"0/−1": 0.63}, "binding_eV_with_the_Fermi_level_at_the_window's_ends": [0.41, 0.28]}}, "by_place": {"about": "r²SCAN's binding at each unlike place that it relaxed, with the charge 0 there and in the perfect crystal.", "columns": ["x from the core's middle (Å)", "y", "the clean site's volume (% over the crystal's)", "nearest atoms", "binding (eV)"], "rows": [[1.9, -3.1, 5.0, "4 Sb at 2.73–2.78 Å", 0.4], [1.9, -3.1, 3.8, "4 Sb at 2.72–2.78 Å", 0.37], [3.4, 0.3, 2.0, "4 Sb at 2.71–2.75 Å", 0.37], [3.2, 0.3, -3.6, "4 Sb + 1 Ga at 2.69–3.10 Å", 0.28], [-0.6, 0.9, -5.2, "2 Ga + 3 Sb at 2.57–2.88 Å", 0.03], [0.7, 0.7, -4.7, "2 Ga + 4 Sb at 2.59–3.23 Å", 0.03], [-11.2, 11.0, 0.1, "4 Sb at 2.72 Å", 0.01, "between the dislocations"]]}, "structures_in_r²SCAN": {"about": "Of the main states. Atoms are given in Å from the guest, with z along the line, and at the core y normal to {111}. The crystal's nearest neighbours are 2.66 Å apart. A Löwdin charge depends on its basis, and suits only a comparison of the two places.", "clean_core": {"period_ang": 8.67, "in_8.67_ang_of_line": {"rings_of_3_4_5_or_7_atoms": {"5": 3}, "atoms_without_their_four_usual_neighbours": {"Ga bonded to 1 Ga and 3 Sb": 2}}, "shortest_and_longest_bonds_ang": {"Ga–Sb": [2.61, 2.76], "Ga–Ga": [2.51, 2.51]}, "least_and_greatest_bond_angle_deg": [87, 130]}, "at_the_core": {"ang_from_the_core's_middle": 3.6, "side": "away from the extra half-plane (stretched)", "clean_site's_Voronoi_volume_percent_over_the_crystal's": 5.0, "clean_site's_neighbours": {"Sb": 4}, "electron's_potential_energy_at_the_clean_site_over_the_far_atoms'_eV": 0.03, "nearest_atoms": "4 Sb at 2.73–2.78 Å", "ang_off_its_site": 0.1, "host_atoms_that_moved_over_0.3_bonds": 0, "Lowdin_charge_e": 0.83, "moment_added_to_the_cell_muB": 1.0, "guest's_Hirshfeld_moment_muB": 1.04, "atoms": ["Ti 0.00 0.00 0.00", "Sb 0.32 2.63 0.63", "Sb 1.44 -0.95 2.15", "Sb 1.35 -1.06 -2.15", "Sb -2.55 -0.92 -0.59", "Ga -3.81 -0.06 1.58", "Ga 1.60 3.46 -1.59", "Ga 0.17 -0.09 4.33", "Ga 0.13 -0.11 -4.34", "Ga 1.33 -3.62 2.05", "Ga 3.89 -0.14 -2.05", "Ga -2.51 -3.59 -0.40", "Ga -1.86 3.73 1.80", "Ga 1.33 -3.70 -2.29", "Ga 3.98 -0.13 2.29", "Sb -2.41 -0.88 3.83", "Sb 0.50 2.51 -3.86", "Ga 1.78 3.47 2.70", "Ga -3.88 -0.05 -2.80"]}, "in_the_perfect_crystal": {"nearest_atoms": "4 Sb at 2.72 Å", "ang_off_its_site": 0.0, "host_atoms_that_moved_over_0.3_bonds": 0, "Lowdin_charge_e": 0.83, "moment_added_to_the_cell_muB": 1.0, "guest's_Hirshfeld_moment_muB": 0.98, "relaxation_volume_from_the_cell's_pressure_ang3": 7.5, "atoms": ["Ti 0.00 0.00 0.00", "Sb -0.02 2.72 0.00", "Sb 1.29 -0.92 -2.21", "Sb 1.29 -0.92 2.21", "Sb -2.57 -0.89 0.00", "Ga 0.00 0.00 4.35", "Ga 2.51 3.55 0.00", "Ga 0.00 0.00 -4.35", "Ga -2.51 -3.55 0.00", "Ga -1.27 3.57 2.18", "Ga 3.79 -0.01 -2.19", "Ga -3.79 0.00 2.18", "Ga 3.79 -0.01 2.19", "Ga -1.27 3.57 -2.18", "Ga 1.27 -3.57 2.19", "Ga 1.27 -3.57 -2.19", "Ga -3.79 0.00 -2.18"]}}, "notes_on_the_results": {"doubts": ["Our DFT code warned of gap_may_close in HSE06 and the dielectric-dependent r²SCAN hybrid."]}, "run_times": ["r²SCAN relaxation of the host alone in the dipole's cell, with a search for lower electronic states, in our DFT code (576 atoms): 65 s on one H100.", "a search of a defect's sites and shapes, with the learned potential PET-MAD, 2 runs (576 atoms): 202 to 212 s each on 16 vCPUs (AMD EPYC).", "r²SCAN relaxation of the defect in the dipole's cell, with a search for lower electronic states, in our DFT code, 13 runs (576 atoms): 106 to 647 s each on one H100.", "relaxations with a learned potential, and not DFT, 6 runs (576 atoms): 4 to 11 s each on one shared H100.", "HSE06 single point of the defect in the dipole's cell, with a search for lower electronic states, in our DFT code, 3 runs (576 atoms): 253 to 355 s each on one H100.", "HSE06 single point of the host alone in the dipole's cell, with a search for lower electronic states, in our DFT code (576 atoms): 136 s on one H100.", "r²SCAN relaxation of carriers that the clean core traps, in the dipole's cell, with a search for lower electronic states, in our DFT code, 2 runs (576 atoms): 66 to 72 s each on one H100.", "HSE06 single point of carriers that the clean core traps, in the dipole's cell, with a search for lower electronic states, in our DFT code (576 atoms): 133 s on one H100.", "dielectric-dependent r²SCAN hybrid single point of the defect in the dipole's cell, with a search for lower electronic states, in our DFT code (576 atoms): 361 s on one H100.", "dielectric-dependent r²SCAN hybrid single point of the host alone in the dipole's cell, with a search for lower electronic states, in our DFT code (576 atoms): 178 s on one H100.", "r²SCAN relaxation of the host alone in the perfect supercell, with a search for lower electronic states, in our DFT code (576 atoms): 57 s on one H100.", "r²SCAN relaxation of the defect in the perfect supercell, with a search for lower electronic states, in our DFT code, 6 runs (576 atoms): 127 to 769 s each on one H100.", "HSE06 single point of the defect in the perfect supercell, with a search for lower electronic states, in our DFT code, which lacked memory, which ended unfinished, 2 runs: 2,020 to 3,289 s each on 32 vCPUs (AMD EPYC).", "HSE06 single point of the defect in the perfect supercell, with no search for lower electronic states, in our DFT code, 2 runs (576 atoms): 38 to 203 s each on one H100.", "HSE06 single point of the defect in the perfect supercell, at another total spin and with no search for lower electronic states, in our DFT code, 2 runs (576 atoms): 79 to 176 s each on one H100.", "HSE06 single point of the host alone in the perfect supercell, with a search for lower electronic states, in our DFT code (576 atoms): 136 s on one H100.", "HSE06 single point of the defect in the perfect supercell, with a search for lower electronic states, in our DFT code (576 atoms): 196 s on one H100.", "dielectric-dependent r²SCAN hybrid single point of the defect in the perfect supercell, with a search for lower electronic states, in our DFT code (576 atoms): 571 s on one H100.", "dielectric-dependent r²SCAN hybrid single point of the host alone in the perfect supercell, with a search for lower electronic states, in our DFT code (576 atoms): 161 s on one H100."]}